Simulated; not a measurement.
{"formula": "Pd6Sb2P", "space_group": "P-62m", "property": "plasma frequency and Fermi velocity", "method": {"name": "r²SCAN", "program": "The DFT code and BoltzTraP2 26.3.1", "known_error": "In our tests on 28 metals, its plasma frequencies missed the measured ones by 13% in the median and were mostly too high, most of all in the magnets Fe and FeSn, at 1.7 and 2.6 times the measured."}, "notes": ["BoltzTraP2 interpolated the bands from 760 irreducible k-points. The sums over the Fermi surface are at 300 K, without spin–orbit coupling. The plasma frequency is Drude's, unscreened. All electrons are taken to have one mean free path λ, which isn't calculated. Correlations that make electrons heavier are left out."], "values": {"plasma_frequency_eV": 4.51, "rms_fermi_velocity_1e5_m_per_s": 4.95, "resistivity_times_mean_free_path_1e-16_ohm_m2": 13.2, "lowest_plasma_frequency_eV": 4.5, "highest_plasma_frequency_eV": 4.51, "resistivity_times_mean_free_path_along_best_axis_1e-16_ohm_m2": 13.2, "resistivity_times_mean_free_path_along_worst_axis_1e-16_ohm_m2": 13.2}, "structure": {"cell": {"a": 6.888, "c": 3.633}, "sites": [["Pd", "3f", 0.2429, 0, 0], ["Pd", "3g", 0.621, 0, 0.5], ["Sb", "2c", "1/3", "2/3", 0], ["P", "1b", 0, 0, 0.5]], "relaxed_in": "r²SCAN", "starting_structure": "a calculated one from the Alexandria database"}, "ground_state": {"method": "r²SCAN", "program": "dft", "energy_above_hull_meV_per_atom": 56, "magnetic_order": "none"}, "notes_on_the_results": {"notes": ["The plasma frequency is 4.50 eV in the ab plane and 4.51 along c, with a root mean square of 4.51. On their own k-mesh, these sums have 0.53 states per eV and atom at the Fermi level."]}, "run_times": {"this_property": ["r²SCAN single point with band energies, 2 runs (9 atoms, 396 k-points): 21 s (bands at 56 k-points) and 33 s (bands at 140 k-points) on 4 vCPUs (AMD EPYC).", "r²SCAN single point with band energies, 5 runs (9 atoms, 396 k-points): from 17 s (bands at 312 k-points) to 24 s (bands at 760 k-points) on 16 vCPUs (AMD EPYC), summing to 1.7 min.", "BoltzTraP2, band interpolation and Boltzmann transport, 4 runs (9 atoms, 4 bands): from 5 s (56 irreducible k-points) to 9 s (760 irreducible k-points) on 4 vCPUs (Intel Xeon), summing to 27 s.", "Together these used 33 vCPU-minutes."]}}